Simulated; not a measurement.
{"material": "Ir(111) on LaInO₃(100) (orthorhombic perovskite structure)", "family": "metal films on oxides and halides", "design": {"metal": "Ir(111)", "substrate": "LaInO3(100)"}, "interface": "Ir(111) on LaInO₃(100) (orthorhombic perovskite structure)", "metal_structure": "fcc", "model": "A clean film on a clean face, at 0 K. It is strained to a common cell with at least six of its atoms to a layer, and never to a smaller one or a multiple of that, even where the two lattices match, so it usually meets the face at many different sites. The work of adhesion is the work to part them, or twice the metal's surface energy if that is less. The contact angle follows from it by the Young–Dupré equation.", "method": "r²SCAN+rVV10 with PAW at 450 eV, in the DFT code. The learned potential PET-MAD searched for the face's reconstruction and the film's placing, and DFT relaxed the lowest that it found, with the ceramic's lower half held and the film's outer layers rigid. There is no dipole correction. Each material's crystal and surface energy, and an insulator's band edges, were calculated once beforehand, and aren't among this design's timed runs.", "check_against_measurements": {"summary": "The work of adhesion was compared with published wetting, mostly read at second hand (Harding 1970, Ogino 1973, Li 1992, Gladkikh 2015, and others). Nearly all is of liquid drops, whose works were divided by 0.78, the median ratio of the liquids' measured tensions to the calculated surface energies. On 46 pairs, changes were 0.73 J/m² off, against 0.84 for predicting none, but changes of substrate alone were no better than predicting none, and Fe, Co and Ni on silica came out about 1 J/m² too low. So the least change is supported only for a change of metal. A single contact angle, fitted to all pairs, does better, at 0.60. Pairs that reacted in the laboratory were left out, though some are allowed here, such as Ti on MgO. The angle was not scored, and the height and the barrier are unchecked. Three pairs that were found later, on Y₂O₃ and BaTiO₃, were missed by 0.4 to 0.6 J/m², and leave those figures nearly as they are. Only 16 of the listed crystals were compared, so the rest are unchecked, as are films of Sb, Bi and compounds.", "properties": {"work of adhesion": {"bar": "missed, with an error in a change of 0.73 J/m² where at most 0.45 was allowed, and 73% of signs right where 80% were needed", "least_change_taken_as_resolved": "0.8 J/m²"}}, "failed": {"a work of adhesion's change between two substrates": "an error in a change of 0.68 J/m², against a bar of 0.45 and 0.60 for predicting no change"}}, "work_of_adhesion_J_per_m2": 1.75, "work_to_part_J_per_m2": 1.75, "work_to_part_before_sides_relax_J_per_m2": 2.62, "work_to_part_by_PET_MAD_J_per_m2": 1.25, "given_back_as_sides_relax_J_per_m2": {"film": 0.24, "ceramic": 0.62}, "contact_angle_degrees": 113, "metal_surface_energy_J_per_m2": 2.91, "ceramic_surface_energy_mean_of_both_faces_J_per_m2": 1.37, "first_layer_above_highest_ceramic_atom_angstrom": 2.04, "first_layer_to_nearest_ceramic_atom": {"Ir–O": {"least_angstrom": 2.03, "mean_angstrom": 2.75, "film_atoms": 15, "film_atoms_near_the_least": 6, "near_means_within_angstrom": 0.35}, "Ir–La": {"least_angstrom": 2.98, "mean_angstrom": 3.64, "film_atoms": 15, "film_atoms_near_the_least": 3, "near_means_within_angstrom": 0.35}, "Ir–In": {"least_angstrom": 2.79, "mean_angstrom": 3.4, "film_atoms": 15, "film_atoms_near_the_least": 6, "near_means_within_angstrom": 0.35}}, "in_the_top_angstrom_of_a_cell_of_the_bare_face": "3 O, 1 La and 2 In", "area_angstrom2": 94.0, "film_principal_strains": [0.0551, -0.0671], "angle_as_laid_between_film_shortest_in_plane_bond_and_face_shortest_repeat_degrees": 25.6, "k_mesh": [3, 2, 1], "electron_barrier_with_HSE06_edges_eV": 1.86, "ceramic_HSE06_gap_on_its_mesh_eV": 4.39, "barrier_range_over_the_middle_atoms_eV": 0.5, "barrier_definition": "The bulk's HSE06 conduction edge, lined up on the electrostatic potential at the slab's middle atoms, less the slab's r²SCAN+rVV10 Fermi level. The range is the span of those atoms' line-ups. That span is between single sites of a thin, relaxed slab, and isn't the mean's error. In 173 test designs the innermost atoms alone moved the mean by at most about 0.25 eV.", "bulk_HSE06_and_r2SCAN_edges_seconds_on_16_CPUs": 162, "crystals": ["LaInO₃ is indexed in Pnma, with a = 5.934 Å, b = 8.219 Å, c = 5.718 Å, as DFT relaxed it. It started from the Crystallography Open Database's entry 2013696, which PET-MAD relaxed first."], "structure_relaxed_by_PET_MAD": {"cell_angstrom": [[-8.219, 0.0, 0.0], [0.0, -11.435, 0.0], [0.0, 0.0, 30.399]], "elements": ["O", "O", "O", "O", "La", "La", "O", "O", "In", "In", "In", "In", "O", "O", "La", "La", "O", "O", "O", "O", "O", "O", "O", "O", "La", "La", "O", "O", "In", "In", "In", "In", "O", "O", "La", "La", "O", "O", "O", "O", "O", "O", "O", "O", "La", "La", "O", "O", "In", "In", "In", "In", "O", "O", "La", "La", "O", "O", "O", "O", "O", "O", "O", "O", "La", "La", "O", "O", "In", "In", "In", "In", "O", "O", "La", "La", "O", "O", "O", "O", "Ir", "Ir", "Ir", "Ir", "Ir", "Ir", "Ir", "Ir", "Ir", "Ir", "Ir", "Ir", "Ir", "Ir", "Ir", "Ir", "Ir", "Ir", "Ir", "Ir", "Ir", "Ir", "Ir", "Ir", "Ir", "Ir", "Ir", "Ir", "Ir", "Ir", "Ir", "Ir", "Ir", "Ir", "Ir", "Ir", "Ir", "Ir", "Ir", "Ir", "Ir", "Ir", "Ir", "Ir", "Ir", "Ir", "Ir", "Ir", "Ir", "Ir", "Ir", "Ir", "Ir", "Ir", "Ir", "Ir", "Ir", "Ir", "Ir", "Ir"], "positions_angstrom": [[-4.254, -3.768, 5.5], [-4.254, -9.486, 5.5], [-8.079, -3.768, 5.5], [-8.079, -9.486, 5.5], [-2.056, -2.99, 6.146], [-2.056, -8.707, 6.146], [-6.166, -0.647, 6.036], [-6.166, -6.365, 6.036], [-8.105, -5.63, 6.436], [-8.105, -11.347, 6.436], [-4.227, -5.63, 6.436], [-4.227, -11.347, 6.436], [-2.057, -5.319, 6.503], [-2.057, -11.037, 6.503], [-6.167, -2.917, 6.546], [-6.167, -8.635, 6.546], [-3.632, -1.688, 7.494], [-3.632, -7.406, 7.494], [-0.48, -1.688, 7.493], [-0.48, -7.405, 7.493], [-4.57, -4.656, 8.282], [-4.57, -10.374, 8.282], [-7.757, -4.654, 8.28], [-7.757, -10.372, 8.28], [-2.056, -0.124, 8.975], [-2.056, -5.841, 8.975], [-6.165, -2.184, 9.017], [-6.165, -7.902, 9.017], [-8.184, -2.834, 9.302], [-8.184, -8.552, 9.302], [-4.146, -2.834, 9.303], [-4.146, -8.552, 9.303], [-2.055, -3.458, 9.425], [-2.055, -9.176, 9.425], [-6.165, -5.626, 9.75], [-6.165, -11.344, 9.75], [-3.622, -1.119, 10.513], [-3.622, -6.837, 10.513], [-0.487, -1.119, 10.513], [-0.487, -6.837, 10.513], [-4.548, -3.96, 11.17], [-4.598, -9.686, 11.112], [-7.787, -3.955, 11.175], [-7.728, -9.683, 11.113], [-2.051, -2.732, 11.939], [-2.059, -8.462, 11.938], [-6.164, -0.653, 12.108], [-6.168, -6.229, 12.209], [-0.045, -5.702, 12.367], [-0.01, -11.43, 12.291], [-4.07, -5.702, 12.368], [-4.101, -11.433, 12.292], [-2.057, -5.014, 12.66], [-2.056, -10.779, 12.505], [-6.162, -2.973, 12.679], [-6.16, -8.636, 12.634], [-3.604, -1.76, 13.508], [-3.64, -7.506, 13.451], [-0.495, -1.761, 13.501], [-0.501, -7.491, 13.467], [-4.498, -4.53, 14.259], [-4.582, -10.23, 14.008], [-7.832, -4.538, 14.266], [-7.751, -10.228, 14.009], [-2.056, -0.131, 14.854], [-2.054, -5.537, 15.073], [-6.157, -2.18, 14.902], [-6.175, -8.026, 14.964], [0.061, -2.725, 15.473], [-0.047, -8.635, 15.336], [-4.154, -2.729, 15.483], [-4.082, -8.634, 15.342], [-2.038, -3.136, 15.904], [-2.065, -9.356, 15.834], [-6.164, -5.774, 15.502], [-6.166, 0.1, 15.435], [-3.881, -0.638, 16.171], [-3.778, -6.695, 16.136], [-0.23, -0.642, 16.163], [-0.364, -6.718, 16.159], [-8.951, -18.74, 18.077], [-10.368, -20.952, 18.037], [-8.903, -11.844, 18.154], [-10.223, -14.152, 18.132], [-11.56, -16.291, 18.522], [-11.783, -18.739, 18.073], [-13.142, -20.984, 18.094], [-11.748, -11.834, 18.178], [-12.991, -14.151, 18.217], [-14.297, -16.344, 18.527], [-6.246, -18.832, 18.196], [-7.593, -20.984, 18.12], [-14.448, -11.803, 18.391], [-7.434, -14.146, 18.187], [-8.813, -16.288, 18.525], [-7.653, -17.976, 20.31], [-9.033, -20.19, 20.356], [-7.63, -10.988, 20.49], [-8.837, -13.258, 20.415], [-10.108, -15.483, 20.588], [-10.376, -17.987, 20.238], [-11.721, -20.207, 20.319], [-10.305, -11.014, 20.307], [-11.551, -13.257, 20.424], [-12.844, -15.485, 20.609], [-13.119, -18.003, 20.329], [-6.306, -20.209, 20.485], [-13.029, -10.993, 20.464], [-14.303, -13.248, 20.535], [-7.358, -15.477, 20.609], [-6.95, -17.029, 22.686], [-8.046, -19.316, 22.686], [-6.402, -10.168, 22.686], [-7.498, -12.455, 22.686], [-8.594, -14.742, 22.686], [-9.69, -17.029, 22.686], [-10.786, -19.316, 22.686], [-9.142, -10.168, 22.686], [-10.238, -12.455, 22.686], [-11.333, -14.742, 22.686], [-12.429, -17.029, 22.686], [-13.525, -19.316, 22.686], [-11.881, -10.168, 22.686], [-12.977, -12.455, 22.686], [-14.073, -14.742, 22.686], [-9.507, -18.554, 24.9], [-10.603, -20.841, 24.9], [-8.959, -11.692, 24.9], [-10.055, -13.979, 24.9], [-11.151, -16.266, 24.9], [-12.247, -18.554, 24.9], [-13.343, -20.841, 24.9], [-11.699, -11.692, 24.9], [-12.795, -13.979, 24.9], [-13.89, -16.266, 24.9], [-6.767, -18.554, 24.9], [-7.863, -20.841, 24.9], [-14.438, -11.692, 24.9], [-7.315, -13.979, 24.9], [-8.411, -16.266, 24.9]]}, "structure_relaxed_by_DFT": {"cell_angstrom": [[-8.219, 0.0, 0.0], [0.0, -11.435, 0.0], [0.0, 0.0, 30.399]], "elements": ["O", "O", "O", "O", "La", "La", "O", "O", "In", "In", "In", "In", "O", "O", "La", "La", "O", "O", "O", "O", "O", "O", "O", "O", "La", "La", "O", "O", "In", "In", "In", "In", "O", "O", "La", "La", "O", "O", "O", "O", "O", "O", "O", "O", "La", "La", "O", "O", "In", "In", "In", "In", "O", "O", "La", "La", "O", "O", "O", "O", "O", "O", "O", "O", "La", "La", "O", "O", "In", "In", "In", "In", "O", "O", "La", "La", "O", "O", "O", "O", "Ir", "Ir", "Ir", "Ir", "Ir", "Ir", "Ir", "Ir", "Ir", "Ir", "Ir", "Ir", "Ir", "Ir", "Ir", "Ir", "Ir", "Ir", "Ir", "Ir", "Ir", "Ir", "Ir", "Ir", "Ir", "Ir", "Ir", "Ir", "Ir", "Ir", "Ir", "Ir", "Ir", "Ir", "Ir", "Ir", "Ir", "Ir", "Ir", "Ir", "Ir", "Ir", "Ir", "Ir", "Ir", "Ir", "Ir", "Ir", "Ir", "Ir", "Ir", "Ir", "Ir", "Ir", "Ir", "Ir", "Ir", "Ir", "Ir", "Ir"], "positions_angstrom": [[-4.254, -3.768, 5.5], [-4.254, -9.486, 5.5], [-8.079, -3.768, 5.5], [-8.079, -9.486, 5.5], [-2.056, -2.99, 6.146], [-2.056, -8.707, 6.146], [-6.166, -0.647, 6.036], [-6.166, -6.365, 6.036], [-8.105, -5.63, 6.436], [-8.105, -11.347, 6.436], [-4.227, -5.63, 6.436], [-4.227, -11.347, 6.436], [-2.057, -5.319, 6.503], [-2.057, -11.037, 6.503], [-6.167, -2.917, 6.546], [-6.167, -8.635, 6.546], [-3.632, -1.688, 7.494], [-3.632, -7.406, 7.494], [-0.48, -1.688, 7.493], [-0.48, -7.405, 7.493], [-4.57, -4.656, 8.282], [-4.57, -10.374, 8.282], [-7.757, -4.654, 8.28], [-7.757, -10.372, 8.28], [-2.056, -0.124, 8.975], [-2.056, -5.841, 8.975], [-6.165, -2.184, 9.017], [-6.165, -7.902, 9.017], [-8.184, -2.834, 9.302], [-8.184, -8.552, 9.302], [-4.146, -2.834, 9.303], [-4.146, -8.552, 9.303], [-2.055, -3.458, 9.425], [-2.055, -9.176, 9.425], [-6.165, -5.626, 9.75], [-6.165, -11.344, 9.75], [-3.622, -1.119, 10.513], [-3.622, -6.837, 10.513], [-0.487, -1.119, 10.513], [-0.487, -6.837, 10.513], [-4.554, -3.957, 11.164], [-4.594, -9.685, 11.112], [-7.782, -3.957, 11.165], [-7.741, -9.685, 11.113], [-2.056, -2.723, 11.93], [-2.061, -8.461, 11.935], [-6.168, -0.623, 12.128], [-6.169, -6.229, 12.219], [-0.049, -5.698, 12.355], [-0.022, -11.428, 12.29], [-4.069, -5.698, 12.354], [-4.095, -11.429, 12.29], [-2.06, -4.999, 12.638], [-2.06, -10.771, 12.514], [-6.167, -2.953, 12.651], [-6.17, -8.633, 12.601], [-3.615, -1.749, 13.495], [-3.625, -7.483, 13.456], [-0.494, -1.75, 13.493], [-0.517, -7.471, 13.471], [-4.503, -4.52, 14.225], [-4.588, -10.216, 13.996], [-7.834, -4.524, 14.227], [-7.765, -10.214, 14.001], [-2.062, -0.143, 14.856], [-2.063, -5.549, 15.028], [-6.163, -2.195, 14.898], [-6.182, -8.033, 14.937], [0.059, -2.737, 15.467], [-0.054, -8.629, 15.332], [-4.166, -2.739, 15.471], [-4.091, -8.627, 15.324], [-2.048, -3.079, 15.876], [-2.082, -9.336, 15.814], [-6.168, -5.775, 15.417], [-6.171, 0.094, 15.368], [-3.889, -0.638, 16.133], [-3.796, -6.664, 16.096], [-0.235, -0.635, 16.131], [-0.362, -6.678, 16.125], [-8.978, -18.744, 18.016], [-10.381, -20.966, 17.997], [-8.896, -11.844, 18.1], [-10.236, -14.135, 18.075], [-11.541, -16.307, 18.444], [-11.787, -18.748, 18.008], [-13.131, -20.992, 18.049], [-11.762, -11.831, 18.118], [-12.996, -14.151, 18.194], [-14.287, -16.349, 18.426], [-6.258, -18.847, 18.119], [-7.616, -20.982, 18.08], [-14.45, -11.815, 18.306], [-7.423, -14.142, 18.163], [-8.796, -16.291, 18.43], [-7.661, -17.978, 20.199], [-9.033, -20.201, 20.277], [-7.623, -11.004, 20.402], [-8.822, -13.275, 20.341], [-10.103, -15.491, 20.492], [-10.396, -17.997, 20.164], [-11.752, -20.206, 20.256], [-10.307, -11.025, 20.239], [-11.549, -13.271, 20.347], [-12.827, -15.492, 20.533], [-13.14, -18.003, 20.203], [-6.319, -20.206, 20.41], [-13.044, -11.008, 20.379], [-14.289, -13.268, 20.458], [-7.359, -15.482, 20.528], [-6.934, -17.051, 22.607], [-8.03, -19.338, 22.607], [-6.386, -10.19, 22.607], [-7.482, -12.477, 22.607], [-8.578, -14.764, 22.607], [-9.673, -17.051, 22.607], [-10.769, -19.338, 22.607], [-9.126, -10.19, 22.607], [-10.221, -12.477, 22.607], [-11.317, -14.764, 22.607], [-12.413, -17.051, 22.607], [-13.509, -19.338, 22.607], [-11.865, -10.19, 22.607], [-12.961, -12.477, 22.607], [-14.057, -14.764, 22.607], [-9.491, -18.576, 24.821], [-10.587, -20.863, 24.821], [-8.943, -11.714, 24.821], [-10.039, -14.002, 24.821], [-11.135, -16.289, 24.821], [-12.23, -18.576, 24.821], [-13.326, -20.863, 24.821], [-11.683, -11.714, 24.821], [-12.778, -14.002, 24.821], [-13.874, -16.289, 24.821], [-6.751, -18.576, 24.821], [-7.847, -20.863, 24.821], [-14.422, -11.714, 24.821], [-7.299, -14.002, 24.821], [-8.395, -16.289, 24.821]]}, "run_times": ["search of a film's placings with PET-MAD (140 atoms): 143 s on 16 vCPUs (AMD EPYC).", "r²SCAN+rVV10 relaxation of a slab, 5 runs (60 to 140 atoms): 25 to 538 s each on 16 vCPUs (AMD EPYC, Intel Xeon).", "r²SCAN+rVV10 levels of a slab (140 atoms): 309 s on 16 vCPUs (Intel Xeon)."]}